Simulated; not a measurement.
{"property": "adsorption energy", "adsorbate": "O3", "adsorbate_name": "ozone", "adsorbate_formula": "O3", "surface": "Ir(111), with a quarter layer of O in fcc hollows (2×2)", "series": ["Adsorption of oxidants on Ir(111), with a quarter layer of O in fcc hollows (2×2), changing the oxidant", "Adsorption of O3 on metals with adsorbed O, changing the metal, with its usual cover of O"], "definition": "The energy of the slab with one adsorbate, less those of the relaxed clean slab and the free adsorbate, so that a negative one means binding. It has no zero-point, thermal or spin–orbit term.", "method": "Plane-wave PAW DFT, with a dipole correction and Gaussian smearing of 0.2 eV, extrapolated to none. r²SCAN+rVV10 relaxed the slabs at a cutoff of 570 eV with a shifted 2×2 mesh, and their energies are single points with a shifted 3×3 mesh. rev-vdW-DF2 and vdW-DF2 each relaxed the lowest structure and its references again, with no search of its own (so a looser form may be lower in it) and with the slab scaled to its own lattice, at 510 eV (570 for vdW-DF2). The free adsorbate is in a box, at Γ with 0.01 eV of smearing. The DFT code's cutoffs are the middle of a smooth edge, and its single points have its search for lower electronic states. The slab's runs have no spin.", "slab": "The slab was cut from the bulk crystal, with 4 atomic layers. The lowest 2 are held at the bulk's places. Its cell has 64 Ir and 4 O, and one adsorbate on one side, which is 0.98 per nm².", "search": "The learned potential PET-MAD with D3 and another learned potential proposed poses from 208 starts and 24 further moves. DFT took a few steps in 12 trials, and went on to relax 4. The search was for the whole molecule, and didn't look for its reactions, whose products may lie much lower. Starts were put in contact, so a barrier may lie between the gas and a structure here.", "known_errors": "This sort of face wasn't checked against measurements. On others r²SCAN+rVV10 mostly bound small adsorbates too strongly, with mean errors of 23% for atoms, radicals and CO on bare metals, 31% for other molecules there and 41% on bare conducting compounds. Against the RPA on its own structures, on Cu, Ru, Mo and TiN, r²SCAN+rVV10 bound molecules more strongly by 0.42 eV on average (44%, in 38 cases), and atoms and radicals by 0.45 eV (12%, in 17). rev-vdW-DF2 did so by 21% and 13%. In 70 random cases, two searches that were at least as thorough as this one differed by over 0.05 eV in five (by up to 1.2 eV, or about 50%), and in a sixth only one of them found a minimum with the molecule whole. So a lower structure is missed in a few per cent or more. In 25 cases, 1.3 to 2 times the area moved the energy by 0.02 eV on average (1%), and 0.19 at most. On ten metallic faces two more held layers moved CO's and O's energies by 0.06 eV on average (2%), and by 0.13 at most. ", "adsorption_energy_eV": {"r²SCAN+rVV10": -2.77, "rev-vdW-DF2": null, "vdW-DF2": null}, "why_null": {"rev-vdW-DF2": "It didn't keep this form in that functional. It is split into O (bonded to the surface's Ir) and O2 (bonded to the surface's Ir). Within the adsorbate 1 O–O bond opened.", "vdW-DF2": "It didn't keep this form in that functional. It is split into O (bonded to the surface's Ir) and O2 (bonded to the surface's Ir). Within the adsorbate 1 O–O bond opened."}, "lower_product_from_another_start": {"about": "So in r²SCAN+rVV10 the whole adsorbate is at best metastable. The barrier to this wasn't calculated and may be high, and other products may lie lower.", "binding": "It is split into O2 (bonded to the surface's Ir) and O (bonded to the surface's Ir). Within the adsorbate 1 O–O bond opened.", "energy_from_the_same_zero_eV": {"r²SCAN+rVV10": -4.63, "rev-vdW-DF2": -4.08, "vdW-DF2": -3.78}}, "log10_of_the_desorption_rate_per_s": {"about": "Only an estimate, which takes the binding energy for the barrier. Its prefactor of 1e16 per second is assumed, and could be off by two or three powers of ten. Each 0.1 eV of error in the energy is about another, and r²SCAN+rVV10 mostly binds too strongly, so the true rate is probably higher. A reaction may come first.", "150 °C": {"r²SCAN+rVV10": -17}, "300 °C": {"r²SCAN+rVV10": -8}}, "in_r²SCAN+rVV10": {"geometry": {"about": "A bond here is a distance within 0.4 Å of the sum of two covalent radii, or 0.3 Å with H.", "binding": "1 of its O is bonded to 1 Ir of the surface; 1 of its O is bonded to 2 Ir of the surface.", "bonds_to_the_surface": {"adsorbate O (which had bonds to 1 O) to surface Ir": {"ang": [1.94], "bond_index_ICOBI": [0.54]}, "adsorbate O (which had bonds to 1 O) to surface Ir (which had 1 O among its neighbours)": {"ang": [2.15, 2.16], "bond_index_ICOBI": [0.3, 0.29]}}, "height_of_its_lowest_O_over_the_outermost_O_ang": 0.58, "its_most_changed_bonds_free_and_adsorbed_ang": {"O–O": [[1.257, 1.429], [1.257, 1.384]]}, "largest_move_in_the_slab_but_for_H_ang": {"Ir": 0.11}, "shortest_distance_to_its_periodic_images_ang": 8.88}, "parts_of_the_energy_eV": {"straining_the_slab": 0.19, "straining_the_adsorbate": 0.91, "joining_the_two_in_those_shapes": -3.87}, "rVV10's_term_within_the_whole_eV": -0.32, "bader_charges_e": {"net_on_the_adsorbate's_atoms": -0.78, "at_its_closest_bonds_before_and_after": {"surface Ir": [-0.06, 0.25], "adsorbate O (which had bonds to 1 O)": [-0.12, -0.4], "surface Ir (which had 1 O among its neighbours)": [0.23, 0.42]}}, "dipole_of_the_free_adsorbate_debye": 0.65, "work_function_clean_and_covered_eV": [5.76, 5.93], "d_band_centre_of_the_clean_site_from_the_fermi_level_eV": {"Ir": -2.27}, "vibrations": {"about": "Harmonic and unscaled. The slab is fixed. Modes against the surface are rough, and those under 100 cm⁻¹ aren't listed.", "free_per_cm": [1244, 1152, 749], "adsorbed_per_cm": [844, 628, 530, 452, 379, 339, 182, 141], "change_of_zero_point_energy_on_adsorption_eV": 0.03}, "other_relaxed_structures": [{"binding": "2 of its O are each bonded to 1 Ir of the surface. Within the slab 1 Ir–O bond opened and 1 Ir–O bond formed.", "closest_bonds": ["adsorbate O (which had bonds to 1 O) to surface Ir (which had 1 O among its neighbours), 1.97 Å", "adsorbate O (which had bonds to 1 O) to surface Ir, 1.98 Å"], "energy_from_the_same_zero_eV": -2.49}], "structure": {"about": "In Å, from the slab's nearest atom, with z along the outward normal.", "cell_ang": [[10.844, 0.0, 0.0], [-5.422, 9.391, 0.0], [0.0, 0.0, 25.0]], "adsorbate": ["O -0.04 -0.01 1.94", "O -1.12 -0.65 2.63", "O -2.07 -1.20 1.79"], "nearest_atoms_of_the_slab": ["Ir 0.00 0.00 0.00", "Ir -1.45 -2.34 0.07", "Ir -2.76 -0.08 0.07", "O 0.05 -3.15 1.19", "Ir -4.08 -2.35 -0.03", "O -2.71 1.62 1.19", "O 2.71 1.57 1.21", "Ir -1.29 2.43 0.01", "Ir 1.29 2.40 0.01", "Ir 1.46 -2.32 0.01", "Ir 2.73 -0.07 0.01"]}}, "orbital_levels_from_the_vacuum_eV": {"about": "An empty level within 1.2 eV of the vacuum is left out.", "r²SCAN+rVV10": {"free_adsorbate": {"highest_filled": -8.2, "lowest_empty": -6.0}}}, "runs_below": "They are those on the slab with its adsorbate, and any that ran out of memory. The references' had like inputs, and are left out with their warnings. The first steps were stopped after six on purpose, which the DFT code can call a failure.", "run_times": ["relaxations with a learned potential, and not DFT (71 atoms): 22 s on one shared H100.", "search for poses with the learned potential PET-MAD-S 1.6.0 and D3 (71 atoms): 652 s on 16 vCPUs (AMD EPYC).", "r²SCAN+rVV10 first steps from several poses in the DFT code, 4 runs (71 atoms): 142 to 1,125 s each on 8 vCPUs (AMD EPYC, Intel Xeon).", "r²SCAN+rVV10 relaxation, 3 runs (71 atoms): 99 to 216 s each on 8 vCPUs (AMD EPYC, Intel Xeon).", "r²SCAN+rVV10 forces at displaced structures, for vibrations, in the DFT code (71 atoms): 1,181 s on 8 vCPUs (AMD EPYC).", "r²SCAN+rVV10 single point, 3 runs (71 atoms): 334 to 605 s each on 8 vCPUs (AMD EPYC, Intel Xeon).", "rev-vdW-DF2 relaxation, 2 runs (71 atoms): 104 to 223 s each on 8 vCPUs (AMD EPYC).", "rev-vdW-DF2 single point, 2 runs (71 atoms): 88 to 126 s each on 8 vCPUs (AMD EPYC, Intel Xeon).", "vdW-DF2 relaxation, 2 runs (71 atoms): 222 to 797 s each on 8 vCPUs (AMD EPYC, Intel Xeon).", "vdW-DF2 single point, 2 runs (71 atoms): 108 to 348 s each on 8 vCPUs (AMD EPYC, Intel Xeon)."]}